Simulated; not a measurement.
{"formula": "NaNbTe2", "space_group": "P6_3/mmc", "property": "band gap", "method": {"name": "HSE06, without phonons or spin–orbit coupling, but for the values that name the coupling", "program": "dft", "known_error": "In our tests on 27 semiconductors to which it gave under 1 eV, HSE06 missed the measured gap by 0.2 eV on average."}, "notes": ["HSE06's band edges were sought on its k-mesh, at points where the ground state's bands lie at or near their edges, and where its own levels pointed to a narrower gap. So a place that symmetry doesn't fix is usually taken from those bands, and is only rough.", "The change that spin–orbit coupling makes to the gap is from HSE06 made self-consistent with it.", "In our tests on 16 gaps under 4 eV, HSE06 with the coupling was 0.2 eV narrower than measured on average, and it can be 1 eV narrower in an ionic crystal.", "Coordinates of k are in the reciprocal axes of the conventional cell."], "structure": {"cell": {"a": 3.801, "c": 16.023}, "sites": [["Na", "2a", 0, 0, 0], ["Nb", "2b", 0, 0, 0.25], ["Te", "4f", "1/3", "2/3", 0.1401]], "relaxed_in": "r²SCAN+rVV10", "starting_structure": "a calculated one from the Alexandria database"}, "values": {"band_gap_eV": 0.87, "gap_type": "indirect", "valence_top_at": "Γ", "conduction_bottom_at": "near k = (0.18, 0.18, 0)", "least_direct_gap_eV": 1.17, "least_direct_gap_at": "H", "band_gap_with_spin_orbit_eV": 0.77, "least_direct_gap_with_spin_orbit_eV": 1.02}, "ground_state": {"method": "r²SCAN+rVV10", "program": "dft", "energy_above_hull_meV_per_atom": 4, "band_gap_eV": 0.62, "band_gap_with_spin_orbit_eV": 0.61, "magnetic_order": "none"}, "run_times": {"this_property": ["HSE06 single point with band energies, 2 runs (8 atoms): 11 s (25 k-points, bands at 2 k-points) and 40 s (98 k-points, bands at 5 k-points) on 16 vCPUs.", "HSE06 single point (8 atoms, 98 k-points): 19 s on 16 vCPUs (AMD EPYC).", "HSE06+SOC single point with band energies (8 atoms, 25 k-points, bands at 2 k-points): 1.8 min on 16 vCPUs (Intel Xeon).", "Together these used 47 vCPU-minutes."]}}